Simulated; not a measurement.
{"formula": "ZnSnSb2", "space_group": "I-42d", "property": "surface energy and band edges", "of": {"face": "(1 1 0)", "termination": "Sb, with ZnSn at 0.12 Å beneath it as cut"}, "method": {"name": "r²SCAN+rVV10 on a slab, with HSE06 for the band edges that are marked so", "program": "dft", "known_error": "In our tests on ten faces, ionisation energies were on average 0.4 eV off in HSE06 and 0.8 in r²SCAN, and up to 1.1 and 1.7 too low (MgO), and seven faces' affinities 0.3 and 0.4 eV off on average, and up to 0.9 and 1.2; the surface energy is untested."}, "notes": ["The band edges are the crystal's own, and leave out the face's states in the gap.", "The cut breaks 3.6 Sn–Sb (2.82 Å) and 3.6 Zn–Sb (2.63 Å) bonds per nm², for the two new faces together.", "The slab is bare and stoichiometric. A learned potential (PET-OMat) chose its cut and starting positions, from which r²SCAN+rVV10 relaxed it, with its middle held. A reconstruction may have been missed.", "The remaining notes are on the crystal's structure and ground state.", "With spin–orbit coupling a gap in r²SCAN+rVV10 is usually too narrow, so it needn't be nearer the real one than the gap without."], "caution": "Some of these results are doubtful; see the notes after them.", "structure": {"cell": {"a": 6.28, "c": 12.601}, "sites": [["Zn", "4a", 0, 0, 0], ["Sn", "4b", 0, 0, 0.5], ["Sb", "8d", 0.2233, 0.25, 0.125]], "relaxed_in": "r²SCAN+rVV10", "starting_structure": "a calculated one from the Materials Project", "slab": {"atoms": 40, "thickness_A": 22.2, "surface_cell": {"a": 7.71, "b": 7.71, "gamma": 109.6}}}, "values": {"surface_energy_J_per_m2": 0.66, "ionisation_energy_eV": 4.64, "electron_affinity_eV": 4.4, "ionisation_energy_hse06_eV": 4.77, "electron_affinity_hse06_eV": 4.2, "gap_at_face_eV": 0.1, "empty_surface_states_below_conduction_bottom_eV": 0.14, "tensile_surface_stress_averaged_over_directions_N_per_m": 0.5, "outer_atoms_move_out_from_slab_middle_A": {"Sb": 0.1}}, "ground_state": {"method": "r²SCAN+rVV10", "program": "dft", "energy_above_hull_meV_per_atom": 0, "magnetic_order": "none"}, "notes_on_the_results": {"notes": ["The values leave out spin–orbit coupling, which takes the crystal's gap from 0.25 to 0.00 eV, and can move both band edges. If it inverts the bands, the real face may have states that cross the gap.", "The remaining notes are on the crystal's structure and ground state.", "In r²SCAN+rVV10, a gap as narrow as this crystal's is often half the real one, or less."]}, "run_times": {"this_property": ["The learned potential PET-OMat, screening and relaxations of candidate slabs, 3 runs (at most 128 atoms): from 30 s (1 face) to 3.8 min (13 faces) on 16 vCPUs (Intel Xeon), summing to 5.3 min.", "r²SCAN+rVV10 relaxation in a fixed cell, 12 runs (cell with vacuum): from 2.8 min (24 atoms, 9 k-points, 3 steps) to 77 min (64 atoms, 18 k-points, 5 steps) on 16 vCPUs, summing to 4.1 h.", "r²SCAN+rVV10 single point, 24 runs: from 27 s (24 atoms, 12 k-points, cell with vacuum) to 37 min (48 atoms, 49 k-points, cell with vacuum) on 16 vCPUs, summing to 2.0 h.", "r²SCAN+rVV10 single point, 3 runs: from 39 s (8 atoms, 120 k-points) to 54 s (16 atoms, 60 k-points) on 4 vCPUs, summing to 2.3 min.", "r²SCAN+rVV10 single point, 2 runs (64 atoms, 36 k-points, cell with vacuum): 5.8 to 10 min each on 32 vCPUs.", "r²SCAN+rVV10 single point with band energies, 3 runs (cell with vacuum): from 8.9 min (40 atoms, 16 k-points, bands at 20 k-points) to 26 min (64 atoms, 10 k-points, bands at 14 k-points) on 16 vCPUs (AMD EPYC), summing to 49 min.", "r²SCAN+rVV10 single point with band energies (8 atoms, 75 k-points, bands at 1 k-point): 24 s on 4 vCPUs (AMD EPYC).", "HSE06 single point with band energies, 2 runs (8 atoms, 75 k-points, bands at 3 k-points): 48 to 52 s each on 16 vCPUs (AMD EPYC).", "HSE06 single point, 3 runs (cell with vacuum): from 14 min (24 atoms, 9 k-points) to 36 min (32 atoms, 6 k-points) on 16 vCPUs, summing to 69 min.", "HSE06 single point (48 atoms, 8 k-points, cell with vacuum): 43 min on 32 vCPUs (AMD EPYC).", "HSE06 single point, unfinished (48 atoms, 6 k-points, cell with vacuum): 5.0 h on 32 vCPUs (Intel Xeon).", "Together these used 322 vCPU-hours.", "These runs were for 6 cuts of its faces together."]}}